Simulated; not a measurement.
{"material": "amorphous Ca₂Nb₂O₇ on 4H-SiC", "family": "amorphous insulators on GaN and silicon carbide", "design": {"channel": "4H-SiC", "host": "Nb", "guest": "Ca", "share": 0.5, "nitrogen": 0}, "what": "one cell of amorphous Ca₂Nb₂O₇", "formula": "Ca18Nb18O63", "method": "Quenched from the melt with the learned potential PET-MAD, which also gave the vibrations, and relaxed with its cell in r²SCAN (our DFT code). The gap with vibrations is from one snapshot, so its difference from the gap at rest is noisy. A gap is at Γ. It passes over one filled level for every 20 anions, and up to as many empty ones that are spread over fewer than ten atoms. The number of empty levels that are passed over is 1 in r²SCAN, 1 in HSE06, and in dielectric-dependent PBE0 1 at rest and 2 in the snapshot. So those four gaps may not all end on the same level. With 1 empty level passed over in each, and the same filled ones, the gaps would be 3.88, 4.95, 5.96 and 5.59 eV. Our DFT code is version 0.2.0, and VASP is version 6.6.1, in our patched build r10. PET-MAD gives forces in two ways, as the gradient of its energy and by a quicker direct prediction, which needn't agree with it. This cell was quenched with the gradient, and the glasses in the method's own check against measurements with the direct forces. The optical permittivity is from r²SCAN in VASP.", "check_against_measurements": {"summary": "Barriers for holes were compared with 18 photoemission values from three groups, mostly of simple oxides on GaN. A change of insulator within one group's values was 0.63 eV off, against 1.03 eV for predicting no change, but among the metal oxides alone it was hardly better than predicting no change. Barriers for electrons failed the same check (1.6 eV off, no better than no change), and oxynitrides, the interface's own dipole and the other properties are unchecked.", "properties": {"barrier for holes": {"bar": "missed, with an error in a change of 0.63 eV, where 0.5 was allowed and predicting no change gives 1.03", "least_change_taken_as_resolved": "0.65 eV"}}, "failed": {"barrier for electrons": "an error in a change of 1.63 eV, against a bar of 0.50 and 1.60 for predicting no change"}}, "known_limit": "Against 12 measured cases on GaN and SiC, ten of this method's conduction edges were within about 0.8 eV, as often high as low. MgO's was about 3 eV too low, and that of an oxide of Al and Ti 1.5 eV too high. So a change in the barrier for electrons between insulators was no better than predicting none.", "caveats": ["By our own rule, a cell is partly crystallised if its cations' strongest Bragg peak is over half a perfect crystal's. Glassy ones have 0.15 to 0.4 of it, and some lie between.", "The hybrid's gaps of these glasses can miss those of real films by about 2 eV either way. Silica's is 9.9 eV against a measured 8.9 (Afanas'ev and Stesmans, 2000), and MgO's barriers on GaN are 2.3 eV for holes and 0.1 for electrons, against a measured 1.2 and 2.8 (Supardan and colleagues, 2019)."], "quench_ps": 14.1, "partly_crystallised": false, "density_g_cm3": 3.694, "optical_permittivity_zz": 3.615, "gap_ev": {"r2scan": 3.883, "hse06": 4.946, "dielectric_dependent_pbe0": 5.959, "dielectric_dependent_pbe0_with_vibrations": 5.662}, "cations": {"Ca": {"anions_around": 6.056, "median_bond_angstrom": 2.347}, "Nb": {"anions_around": 5.444, "median_bond_angstrom": 1.939}}, "largest_force_left_ev_angstrom": 0.143, "structure_from_learned_potential": {"lattice_angstrom": [[11.674, 0.0, 0.0], [0.0, 11.674, 0.0], [0.0, 0.0, 11.674]], "sites_fractional": [["O", 0.4853, 0.9304, 0.9826], ["Ca", 0.0819, 0.9167, 0.9903], ["Ca", 0.4279, 0.057, 0.6159], ["O", 0.5001, 0.2769, 0.3222], ["O", 0.535, 0.0218, 0.4565], ["O", 0.5454, 0.251, 0.0541], ["O", 0.3326, 0.2287, 0.1656], ["Ca", 0.6605, 0.2631, 0.8849], ["O", 0.1621, 0.3299, 0.5269], ["O", 0.7684, 0.2044, 0.7316], ["Nb", 0.0036, 0.6844, 0.7113], ["O", 0.366, 0.4421, 0.0901], ["O", 0.9062, 0.6305, 0.1348], ["O", 0.1234, 0.2608, 0.2722], ["O", 0.9821, 0.0629, 0.8997], ["Ca", 0.2688, 0.6054, 0.7146], ["O", 0.7468, 0.4555, 0.3306], ["O", 0.5431, 0.4807, 0.2118], ["Nb", 0.1871, 0.9164, 0.6357], ["O", 0.9908, 0.1329, 0.1382], ["O", 0.7745, 0.8767, 0.5965], ["Ca", 0.3494, 0.0627, 0.0681], ["O", 0.7068, 0.8649, 0.8252], ["O", 0.6896, 0.8738, 0.1577], ["Nb", 0.8211, 0.7838, 0.1603], ["O", 0.1557, 0.7588, 0.6791], ["O", 0.9957, 0.0674, 0.3511], ["O", 0.6924, 0.6597, 0.7297], ["Nb", 0.5612, 0.986, 0.8533], ["Nb", 0.5821, 0.1323, 0.351], ["Ca", 0.5501, 0.7666, 0.0727], ["Nb", 0.8775, 0.5317, 0.2625], ["O", 0.7707, 0.4318, 0.8901], ["O", 0.7968, 0.2173, 0.0291], ["O", 0.1247, 0.5031, 0.0488], ["O", 0.2032, 0.1418, 0.9518], ["O", 0.4781, 0.1081, 0.8029], ["Ca", 0.6779, 0.0689, 0.1084], ["O", 0.9089, 0.849, 0.265], ["O", 0.3928, 0.2413, 0.5542], ["O", 0.7451, 0.6676, 0.2784], ["Nb", 0.9472, 0.1877, 0.9981], ["Ca", 0.532, 0.3789, 0.5573], ["O", 0.0218, 0.1678, 0.7131], ["Nb", 0.8139, 0.7618, 0.8888], ["Nb", 0.7333, 0.4945, 0.7522], ["Ca", 0.9908, 0.4612, 0.5474], ["O", 0.3521, 0.4564, 0.6313], ["Nb", 0.1257, 0.0955, 0.2618], ["Nb", 0.1456, 0.1229, 0.8003], ["O", 0.328, 0.4563, 0.3118], ["Ca", 0.1336, 0.4541, 0.2389], ["O", 0.3918, 0.6625, 0.0617], ["O", 0.6558, 0.2369, 0.4999], ["Nb", 0.2332, 0.6194, 0.0095], ["Nb", 0.3794, 0.573, 0.2124], ["O", 0.5148, 0.0624, 0.2248], ["O", 0.7191, 0.6975, 0.0019], ["O", 0.2306, 0.628, 0.1994], ["O", 0.5765, 0.7618, 0.5168], ["Nb", 0.4584, 0.3232, 0.1607], ["Ca", 0.8617, 0.0208, 0.7411], ["O", 0.1875, 0.9937, 0.1496], ["Nb", 0.7968, 0.2346, 0.5774], ["O", 0.8539, 0.0888, 0.5531], ["Ca", 0.8952, 0.2355, 0.2882], ["O", 0.0235, 0.3162, 0.9493], ["Nb", 0.2773, 0.3193, 0.6333], ["Ca", 0.4529, 0.8534, 0.4091], ["O", 0.573, 0.5373, 0.4679], ["Ca", 0.2201, 0.3475, 0.9656], ["Ca", 0.2988, 0.2656, 0.37], ["Ca", 0.06, 0.1491, 0.5211], ["O", 0.9228, 0.4063, 0.1787], ["O", 0.7293, 0.1263, 0.2919], ["O", 0.0602, 0.9431, 0.5518], ["O", 0.9377, 0.8271, 0.7858], ["Ca", 0.9369, 0.4882, 0.9872], ["O", 0.2313, 0.0909, 0.6511], ["O", 0.8924, 0.6201, 0.8343], ["Nb", 0.6509, 0.8007, 0.6462], ["O", 0.0856, 0.5446, 0.7085], ["O", 0.2825, 0.5374, 0.8845], ["O", 0.1651, 0.9563, 0.8007], ["O", 0.919, 0.2925, 0.4794], ["Ca", 0.8934, 0.9281, 0.4435], ["O", 0.1568, 0.7414, 0.9541], ["O", 0.2309, 0.2797, 0.7818], ["O", 0.2297, 0.0871, 0.3811], ["O", 0.3226, 0.89, 0.5557], ["O", 0.4877, 0.6839, 0.282], ["O", 0.893, 0.8381, 0.0145], ["O", 0.9978, 0.5356, 0.362], ["Nb", 0.621, 0.5651, 0.3277], ["O", 0.8168, 0.4233, 0.6368], ["O", 0.6001, 0.4157, 0.7357], ["O", 0.9311, 0.6648, 0.5805], ["O", 0.5341, 0.9064, 0.7033], ["O", 0.6826, 0.0649, 0.9119]]}, "structure_after_r2scan": {"lattice_angstrom": [[11.416, -0.074, 0.038], [-0.074, 11.331, -0.458], [0.038, -0.458, 11.839]], "sites_fractional": [["O", 0.4721, 0.7833, 0.8567], ["Ca", 0.0834, 0.9193, 0.9802], ["Ca", 0.3918, 0.1106, 0.5841], ["O", 0.4761, 0.2718, 0.2842], ["O", 0.5068, 0.0397, 0.4342], ["O", 0.5974, 0.4345, 0.07], ["O", 0.4419, 0.2542, 0.0354], ["Ca", 0.6399, 0.2721, 0.9115], ["O", 0.142, 0.3489, 0.5244], ["O", 0.7243, 0.1947, 0.7418], ["Nb", 0.0197, 0.6669, 0.703], ["O", 0.3374, 0.4506, 0.1479], ["O", 0.9137, 0.6059, 0.1364], ["O", 0.1533, 0.2747, 0.2446], ["O", 0.9787, 0.0732, 0.9085], ["Ca", 0.3147, 0.6823, 0.7888], ["O", 0.7283, 0.4566, 0.3458], ["O", 0.5129, 0.5068, 0.2823], ["Nb", 0.1768, 0.9262, 0.6384], ["O", 0.9768, 0.1312, 0.1419], ["O", 0.8235, 0.8636, 0.6105], ["Ca", 0.3637, 0.0638, 0.0366], ["O", 0.7278, 0.8908, 0.8478], ["O", 0.6723, 0.8078, 0.0844], ["Nb", 0.8064, 0.7516, 0.1451], ["O", 0.1624, 0.7597, 0.6845], ["O", 0.0027, 0.0769, 0.3507], ["O", 0.7447, 0.6596, 0.7387], ["Nb", 0.5534, 0.9138, 0.8134], ["Nb", 0.5463, 0.1214, 0.3111], ["Ca", 0.5487, 0.6255, 0.9859], ["Nb", 0.8466, 0.4948, 0.2369], ["O", 0.8084, 0.3908, 0.8993], ["O", 0.7654, 0.1659, 0.0076], ["O", 0.1463, 0.5183, 0.0422], ["O", 0.2274, 0.1547, 0.9355], ["O", 0.4834, 0.0031, 0.7126], ["Ca", 0.67, 0.0096, 0.0853], ["O", 0.8516, 0.8594, 0.2525], ["O", 0.3635, 0.3078, 0.575], ["O", 0.7251, 0.6331, 0.2381], ["Nb", 0.9277, 0.1968, 0.0152], ["Ca", 0.5245, 0.4277, 0.6183], ["O", 0.9931, 0.1773, 0.718], ["Nb", 0.8254, 0.7593, 0.8793], ["Nb", 0.7581, 0.4912, 0.7971], ["Ca", 0.9648, 0.4514, 0.5256], ["O", 0.3472, 0.5219, 0.6718], ["Nb", 0.136, 0.1108, 0.2595], ["Nb", 0.1234, 0.1476, 0.8098], ["O", 0.2843, 0.5113, 0.3658], ["Ca", 0.1346, 0.4771, 0.2319], ["O", 0.4193, 0.6692, 0.1286], ["O", 0.6188, 0.2604, 0.5292], ["Nb", 0.2643, 0.6388, 0.048], ["Nb", 0.3696, 0.6118, 0.2799], ["O", 0.4932, 0.0367, 0.1857], ["O", 0.75, 0.6281, 0.9458], ["O", 0.223, 0.6623, 0.2179], ["O", 0.7012, 0.7513, 0.4353], ["Nb", 0.4797, 0.3695, 0.1492], ["Ca", 0.8531, 0.0302, 0.738], ["O", 0.194, 0.0122, 0.1378], ["Nb", 0.7614, 0.2329, 0.5921], ["O", 0.8109, 0.0797, 0.5494], ["Ca", 0.8711, 0.2143, 0.3013], ["O", 0.0399, 0.2979, 0.9502], ["Nb", 0.2382, 0.3981, 0.6508], ["Ca", 0.4953, 0.862, 0.5023], ["O", 0.6246, 0.5706, 0.5282], ["Ca", 0.2525, 0.3536, 0.97], ["Ca", 0.2928, 0.3124, 0.3899], ["Ca", 0.0523, 0.1578, 0.5316], ["O", 0.8812, 0.3586, 0.1444], ["O", 0.702, 0.1148, 0.2716], ["O", 0.0521, 0.9431, 0.5477], ["O", 0.9551, 0.8122, 0.7927], ["Ca", 0.966, 0.4875, 0.9776], ["O", 0.2079, 0.1045, 0.6595], ["O", 0.9341, 0.5993, 0.8282], ["Nb", 0.7299, 0.7363, 0.5976], ["O", 0.1045, 0.5252, 0.681], ["O", 0.3528, 0.5583, 0.9315], ["O", 0.1458, 0.9717, 0.8006], ["O", 0.8893, 0.2773, 0.4851], ["Ca", 0.8848, 0.9282, 0.436], ["O", 0.2116, 0.7586, 0.9656], ["O", 0.2103, 0.316, 0.7795], ["O", 0.2418, 0.1175, 0.3789], ["O", 0.3143, 0.9081, 0.5588], ["O", 0.472, 0.7034, 0.3797], ["O", 0.9069, 0.8103, 0.0164], ["O", 0.9676, 0.4969, 0.3372], ["Nb", 0.6275, 0.5976, 0.3755], ["O", 0.8022, 0.4145, 0.6577], ["O", 0.6001, 0.454, 0.8033], ["O", 0.9218, 0.6492, 0.5816], ["O", 0.5945, 0.8065, 0.6527], ["O", 0.5389, 0.0188, 0.9417]]}, "run_times": ["r²SCAN and HSE06 on the channel's crystal in our DFT code (8 atoms): 8 s on 16 vCPUs (Intel Xeon).", "melt and quench of the insulator on the channel with PET-MAD, 10 runs (279 atoms): 787 to 3,043 s each on 16 vCPUs (AMD EPYC, Intel Xeon).", "r²SCAN relaxation of the stack in our DFT code, 10 runs (375 atoms): 302 to 831 s each on 16 vCPUs (Intel Xeon).", "melt, quench and vibrations of the glass with PET-MAD, on its energy's gradient, 6 runs (99 atoms): 2,931 to 3,126 s each on 4 vCPUs (AMD EPYC).", "r²SCAN relaxation of the glass in our DFT code, 6 runs (99 atoms): 154 to 1,970 s each on 16 vCPUs (AMD EPYC, Intel Xeon).", "levels of the glass in our DFT code, once with HSE06 and twice with dielectric-dependent PBE0, 6 runs (99 atoms): 512 to 617 s each on 16 vCPUs (Intel Xeon)."]}